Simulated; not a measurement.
{"formula": "Mo2CoPt8", "space_group": "C2/m", "property": "orbital make-up of the electronic states", "method": {"name": "r²SCAN, with Löwdin's projections of the states", "program": "our DFT code", "known_error": "In our tests on 61 crystals, our DFT code and VASP agreed within 0.05 eV on a centre and 1 point on a share nine times in ten, but another choice of orbitals often changes a share by 10 to 60% of itself, and typically moves a centre by 0.1 eV, or by 0.3 for an early metal's d and 0.7 for a metal's p."}, "notes": ["Our DFT code projects the states on free atoms' orbitals, made orthogonal by Löwdin's method, and our own script averages over energy, so counts and shares are approximate.", "A shell's centre is the mean energy of the middle 80% of its filled states, over all its element's atoms, and its marks are the means around their 10% and 90% points. Its count includes its share of the bonds, so a formally empty shell has one too.", "Energies are from the Fermi level, and states are counted down to −12 eV, or −17 for Mo 4d. A shell may have gaps between its marks, so its centre is a mean and needn't be a level. Weight in a distant band can pull a mark far out, and the centre too.", "Densities of states are of both spins, and are converged to about 5%, except beside narrow peaks and in dips. Those at the Fermi level are averaged over about 0.1 eV, so beside a steep edge they take in its tail.", "The rest of the states lies in shells that aren't named, such as most elements' outer s, or in no orbital, as between the atoms. Most metals' empty p shells aren't projected on, so their neighbours' counts and shares take in part of that weight.", "These states are calculated without spin–orbit coupling, which would split Pt 5d.", "The remaining notes are on the crystal's structure and ground state.", "r²SCAN puts the magnetic metals Cr, Fe and Co too low in energy beside many of their compounds, so one that has been made can seem unstable, most of all where that element is among its competing phases.", "r²SCAN can give a metal moments that are too large, or that the real one lacks, and can choose the wrong order."], "caution": "The crystal's structure or ground state is in some doubt; see the notes after the results.", "structure": {"cell": {"a": 14.173, "b": 3.87, "c": 6.216, "beta": 104.83}, "sites": [["Mo", "4i", 0.2719, 0, 0.3662], ["Co", "2a", 0, 0, 0], ["Pt", "4i", 0.0939, 0, 0.4537], ["Pt", "4i", 0.1818, 0, 0.9174], ["Pt", "4i", 0.3616, 0, 0.8089], ["Pt", "4i", 0.4519, 0, 0.2664]], "relaxed_in": "r²SCAN", "starting_structure": "a calculated one from the Alexandria database"}, "values": {"filled_shells": {"Mo 4d": {"electrons_per_atom": 5.1, "centre_eV": -3.14, "lower_mark_eV": -6.4, "upper_mark_eV": -0.5}, "Co 3d": {"electrons_per_atom": 7.6, "centre_eV": -2.58, "lower_mark_eV": -4.9, "upper_mark_eV": -0.6}, "Pt 5d": {"electrons_per_atom": 8.9, "centre_eV": -3.76, "lower_mark_eV": -6.3, "upper_mark_eV": -1.1}}, "states_at_the_fermi_level_per_eV_per_atom": 0.84, "mean_states_per_eV_per_atom_in_ranges_from_the_fermi_level": {"−1.5 to 0 eV": 1.0, "−0.3 to 0 eV": 0.86, "0 to 0.3 eV": 0.77, "0 to 1.5 eV": 0.74}, "shares_at_the_fermi_level_percent": {"Pt 5d": 58, "Mo 4d": 25, "Co 3d": 7, "the rest": 9}, "states_at_the_fermi_level_per_eV_per_atom_of_its_element": {"Mo 4d": 1.15, "Co 3d": 0.69, "Pt 5d": 0.68}}, "ground_state": {"method": "r²SCAN", "program": "our DFT code", "energy_above_hull_meV_per_atom": 56, "magnetic_order": "ferromagnetic", "kind_of_order_is_decided_in_this_method": false}, "notes_on_the_results": {"notes": ["Within 1.5 eV of the Fermi level the density of states, per eV and atom and averaged over about 0.1 eV, is highest (1.14) at −0.90 eV. Within 1.5 eV of the Fermi level it is lowest (0.58) at +1.05 eV.", "The remaining notes are on the crystal's structure and ground state.", "The magnetic order is undecided, since the lowest states are too close to rank with confidence."]}, "run_times": {"this_property": ["Our DFT code, r²SCAN single point with density of states (11 atoms, 600 k-points, 3,564-point k-mesh for the density of states, spin-polarised): 5.8 min on 16 vCPUs (Intel Xeon)."]}}